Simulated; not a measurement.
{"material": "amorphous SiO₂/largely crystalline HfO₂ with an oxide layer of 75% Th and 25% B", "family": "dipole layers between amorphous silica and largely crystalline hafnia", "design": {"dopant": "B", "codopant": "Th", "share": 75}, "added_cations_1e14_per_cm2": {"B": 1.81, "Th": 5.44}, "method": "Learned potentials made this structure. NEP89 quenched the two films, and PET-MAD relaxed them, and then, with every mass set to 25 u, melted the middle of the stack at 5000 K, held it at 3200 K for 4.5 ps, cooled it to 1400 K in 9 ps and then to 100 K, and relaxed it. r²SCAN at 500 eV (PAW, Γ point, dipole correction) then relaxed it for up to 12 steps, towards 0.12 eV/Å. Atoms tagged 0 stayed where the potentials put them, and those tagged 2 moved as one body. The undoped stacks' and crystalline oxides' values were calculated beforehand in the DFT code, with the same PAW files. A threshold shift is the vacuum step of a blank, which is the same stack with a layer of HfO₂, less this stack's.", "check_against_measurements": "This method missed its check: for six elements, differences between mean shifts were 0.32 V off, where 0.25 was allowed and predicting no change gives 0.44. That supports a large change's direction, and not its size. The other quantities are unchecked. No measured shift was compared for B. No measured shift was compared for Th.", "limits": "There is no silicon channel, gate metal or fixed charge, and the layer was put at the interface by hand. The potentials have no explicit long-range electrostatics. PET-MAD's energies favour large dipoles more than r²SCAN's do, so it probably exaggerates differences between layers. The slab's free faces can set its gap. The melt's height is fixed by an assumed volume for each oxide, which the added thickness mostly repeats.", "note": "This is one small glass. Its step scatters from glass to glass by 0.6 to 1.2 V, depending on the layer, so only the mean of many is a prediction. A state's shares are as the DFT code divides it among the atoms, and another division would give other shares.", "zero_of_the_shifts": "The blank only adds HfO₂ to HfO₂, which should shift nothing, yet its vacuum step lies 0.26 ± 0.05 V from that of the stack with no layer, for an unknown cause. So the zero of these shifts is unsure by about that much, and those from the blank were mostly more negative than the measured ones.", "threshold_shift_of_all_cells_V": {"mean": -0.376, "standard_error": 0.064, "cells": 128, "mean_from_the_stack_with_no_layer": -0.111}, "r2SCAN": {"vacuum_step_hafnia_less_silica_eV": -0.433, "slab_gap_eV": 4.131, "highest_filled_state_shares": {"O": 0.94, "Si": 0.0, "Hf": 0.05, "Th": 0.01, "B": 0.0}, "lowest_empty_state_shares": {"O": 0.44, "Si": 0.04, "Hf": 0.21, "Th": 0.29, "B": 0.01}, "threshold_shift_V": -1.111, "largest_force_left_eV_per_angstrom": 0.106, "dopants": {"B": {"effective_coordination_number": 2.95, "oxygen_bond_angstrom": 1.374, "share_of_its_oxygens_on_Si": 0.33, "share_of_its_oxygens_on_Hf": 0.5}, "Th": {"effective_coordination_number": 5.49, "oxygen_bond_angstrom": 2.331, "share_of_its_oxygens_on_Si": 0.5, "share_of_its_oxygens_on_Hf": 0.46}}, "Si_O_Si_bridges": 40, "oxygens_on_one_Si": 16, "O_O_bonds": 0}, "structure_from_the_learned_potentials": {"cell_angstrom": [10.5, 10.5, 30.0], "elements": "O Si Si Si O O O Si O O O O O O O Si O O Si Si O O Si O O Si O O Si O Si O Si O Si O O O Si O O O O O Si Si O O O Si O O O O Si O O Si O O O O O Si O Si O Si Si Si O O O O O Hf O Hf O O Hf Hf Hf Hf Hf O O O Hf O O O O Hf O Hf O O O O O O O O O O O O O Hf O Hf Hf O Hf Hf O O O O Hf Hf O O O Hf O O Hf O Hf Hf Hf O O O Hf O O O O Hf O O O O O O Th O O B O Th Th Th O O B O O Th O O O O Th", "tags": "11101010011010101100010010001110100001111110111101101010100001010011101011112111111121212122222122121222122212212221111121112221112222112212212111111111111111111111111", "positions_angstrom": [[10.132, 5.291, 18.474], [7.293, 8.791, 10.705], [3.84, 7.507, 13.804], [6.634, 8.382, 7.753], [4.665, 0.196, 13.463], [3.826, 2.789, 9.068], [7.769, 7.211, 10.882], [9.465, 2.589, 8.521], [0.504, 2.255, 8.057], [9.374, 7.641, 12.801], [0.22, 9.758, 13.081], [0.215, 10.23, 8.015], [6.162, 9.28, 11.731], [9.564, 5.928, 6.334], [8.615, 9.655, 11.168], [0.152, 10.073, 6.379], [10.141, 6.004, 10.912], [3.534, 2.057, 11.765], [8.408, 1.641, 6.084], [4.251, 2.934, 7.528], [5.741, 6.997, 7.755], [2.966, 4.029, 14.713], [5.97, 5.375, 7.676], [7.142, 5.053, 6.612], [6.222, 5.374, 11.909], [5.689, 0.572, 6.346], [8.088, 7.968, 7.21], [10.138, 7.206, 8.644], [9.87, 9.015, 11.957], [4.783, 6.773, 10.166], [5.478, 5.316, 10.476], [8.391, 1.663, 7.719], [3.294, 3.135, 10.56], [6.766, 9.087, 9.195], [2.854, 0.858, 6.392], [1.548, 0.157, 5.72], [4.211, 0.313, 5.676], [1.178, 0.951, 10.275], [0.493, 7.085, 10.016], [6.574, 2.932, 12.709], [4.187, 4.424, 10.875], [6.517, 4.516, 14.62], [1.676, 3.458, 10.544], [4.683, 4.481, 7.229], [8.855, 6.391, 11.826], [3.402, 7.365, 10.84], [5.316, 8.18, 13.876], [9.593, 2.531, 10.159], [3.076, 2.492, 6.467], [7.628, 0.464, 15.413], [2.087, 6.772, 10.006], [6.43, 4.784, 9.112], [3.465, 6.816, 12.376], [9.149, 4.119, 8.124], [6.984, 4.455, 13.047], [2.651, 0.53, 8.002], [3.294, 8.966, 10.972], [9.586, 7.378, 7.111], [9.504, 0.503, 5.686], [8.792, 3.213, 5.685], [6.974, 1.133, 5.496], [0.404, 8.515, 10.808], [6.045, 9.573, 6.84], [5.856, 9.594, 13.289], [5.433, 1.809, 7.383], [8.686, 4.574, 6.631], [6.766, 1.837, 15.675], [10.094, 4.893, 16.834], [0.51, 2.389, 10.972], [1.196, 0.878, 8.636], [7.15, 10.214, 14.029], [10.424, 8.464, 6.213], [4.944, 2.789, 20.887], [4.052, 1.971, 16.066], [1.385, 2.633, 20.833], [8.452, 6.708, 19.024], [10.169, 1.271, 22.689], [3.292, 3.952, 20.403], [8.362, 7.841, 20.748], [8.394, 2.659, 20.859], [2.963, 3.562, 16.912], [10.191, 4.0, 20.354], [10.17, 9.275, 20.383], [6.509, 9.347, 20.445], [6.669, 5.05, 24.078], [2.68, 5.518, 17.838], [4.92, 9.002, 24.442], [4.529, 8.504, 16.722], [4.921, 7.634, 22.972], [3.086, 7.82, 18.953], [3.165, 3.8, 22.492], [6.669, 6.518, 22.683], [10.172, 3.8, 22.495], [10.169, 5.049, 24.081], [3.167, 1.271, 22.687], [8.486, 1.365, 19.277], [4.916, 3.753, 24.442], [1.422, 8.999, 24.444], [8.33, 5.16, 20.32], [10.168, 6.519, 22.688], [4.93, 5.101, 19.831], [1.421, 3.752, 24.454], [1.418, 0.942, 24.504], [8.419, 0.945, 24.503], [2.893, 2.862, 18.789], [8.415, 6.197, 24.501], [6.676, 3.798, 22.495], [4.92, 0.943, 24.496], [5.03, 7.929, 20.796], [4.92, 2.384, 22.971], [6.676, 9.047, 22.489], [1.364, 1.318, 19.091], [1.418, 7.634, 22.969], [1.418, 6.195, 24.502], [8.42, 7.636, 22.97], [6.882, 3.874, 16.704], [8.921, 3.873, 16.359], [2.17, 0.958, 14.371], [10.095, 0.166, 18.823], [1.337, 7.846, 20.837], [10.169, 10.296, 24.075], [3.267, 9.337, 20.345], [1.414, 10.39, 20.606], [7.004, 8.304, 18.46], [3.171, 6.52, 22.687], [6.671, 10.299, 24.074], [10.171, 9.048, 22.488], [2.712, 8.664, 14.079], [6.565, 3.932, 20.322], [10.174, 7.822, 18.862], [1.418, 2.386, 22.978], [8.421, 2.388, 22.976], [3.168, 10.295, 24.074], [8.424, 3.754, 24.453], [7.081, 2.944, 18.587], [7.124, 5.655, 17.783], [3.168, 5.048, 24.079], [6.673, 1.27, 22.684], [6.941, 0.114, 18.591], [4.921, 6.196, 24.504], [8.422, 9.002, 24.445], [1.425, 6.708, 19.102], [3.168, 9.047, 22.487], [8.39, 10.429, 20.701], [0.443, 2.124, 12.536], [1.514, 1.613, 16.899], [8.482, 5.134, 12.781], [3.803, 6.26, 14.866], [4.763, 6.64, 17.81], [1.268, 8.957, 16.426], [7.466, 9.695, 16.478], [2.718, 5.389, 14.601], [10.126, 2.647, 18.919], [2.438, 0.008, 12.356], [4.811, 2.482, 14.053], [0.39, 2.142, 14.995], [9.203, 0.813, 15.341], [4.908, 10.444, 20.497], [7.129, 9.539, 17.776], [9.897, 6.372, 16.206], [0.93, 4.076, 16.391], [0.446, 7.838, 14.897], [4.895, 4.361, 16.904], [1.484, 5.146, 20.37], [2.893, 0.012, 18.597], [1.526, 5.956, 14.33], [3.133, 10.226, 16.377]]}, "structure_after_r2SCAN": {"cell_angstrom": [10.5, 10.5, 30.0], "elements": "O Si Si Si O O O Si O O O O O O O Si O O Si Si O O Si O O Si O O Si O Si O Si O Si O O O Si O O O O O Si Si O O O Si O O O O Si O O Si O O O O O Si O Si O Si Si Si O O O O O Hf O Hf O O Hf Hf Hf Hf Hf O O O Hf O O O O Hf O Hf O O O O O O O O O O O O O Hf O Hf Hf O Hf Hf O O O O Hf Hf O O O Hf O O Hf O Hf Hf Hf O O O Hf O O O O Hf O O O O O O Th O O B O Th Th Th O O B O O Th O O O O Th", "tags": "11101010011010101100010010001110100001111110111101101010100001010011101011112111111121212122222122121222122212212221111121112221112222112212212111111111111111111111111", "positions_angstrom": [[10.114, 5.248, 18.222], [7.34, 8.738, 10.655], [3.866, 7.455, 13.692], [6.634, 8.382, 7.753], [4.687, 0.118, 13.352], [3.826, 2.789, 9.068], [7.848, 7.166, 10.751], [9.465, 2.589, 8.521], [0.504, 2.255, 8.057], [9.373, 7.616, 12.703], [0.226, 9.753, 12.991], [0.215, 10.23, 8.015], [6.169, 9.154, 11.65], [9.564, 5.928, 6.334], [8.643, 9.636, 11.083], [0.152, 10.073, 6.379], [10.232, 5.964, 10.868], [3.524, 2.013, 11.692], [8.408, 1.641, 6.084], [4.251, 2.934, 7.528], [5.741, 6.997, 7.755], [2.979, 3.978, 14.472], [5.97, 5.375, 7.676], [7.142, 5.053, 6.612], [6.242, 5.433, 11.863], [5.689, 0.572, 6.346], [8.088, 7.968, 7.21], [10.138, 7.206, 8.644], [9.885, 8.995, 11.88], [4.792, 6.725, 10.063], [5.482, 5.301, 10.452], [8.391, 1.663, 7.719], [3.292, 3.14, 10.548], [6.766, 9.087, 9.195], [2.854, 0.858, 6.392], [1.548, 0.157, 5.72], [4.211, 0.313, 5.676], [1.157, 0.965, 10.265], [0.549, 7.058, 9.969], [6.612, 2.929, 12.511], [4.214, 4.396, 10.907], [6.545, 4.488, 14.458], [1.68, 3.474, 10.51], [4.683, 4.481, 7.229], [8.908, 6.349, 11.72], [3.435, 7.343, 10.726], [5.348, 8.103, 13.791], [9.576, 2.541, 10.146], [3.076, 2.492, 6.467], [7.647, 0.419, 15.21], [2.131, 6.742, 9.89], [6.43, 4.784, 9.112], [3.506, 6.786, 12.256], [9.149, 4.119, 8.124], [7.023, 4.434, 12.904], [2.651, 0.53, 8.002], [3.34, 8.941, 10.822], [9.586, 7.378, 7.111], [9.504, 0.503, 5.686], [8.792, 3.213, 5.685], [6.974, 1.133, 5.496], [0.468, 8.484, 10.777], [6.045, 9.573, 6.84], [5.873, 9.518, 13.187], [5.433, 1.809, 7.383], [8.686, 4.574, 6.631], [6.768, 1.775, 15.447], [10.086, 4.845, 16.598], [0.502, 2.425, 10.938], [1.196, 0.878, 8.636], [7.204, 10.173, 13.814], [10.424, 8.464, 6.213], [4.903, 2.777, 20.592], [4.071, 1.917, 15.852], [1.336, 2.605, 20.542], [8.43, 6.672, 18.755], [10.125, 1.241, 22.387], [3.271, 3.972, 20.11], [8.326, 7.804, 20.463], [8.356, 2.617, 20.566], [2.986, 3.52, 16.695], [10.164, 3.963, 20.069], [10.133, 9.245, 20.085], [6.475, 9.315, 20.157], [6.625, 5.02, 23.775], [2.704, 5.452, 17.652], [4.876, 8.972, 24.14], [4.597, 8.521, 16.51], [4.876, 7.604, 22.67], [3.043, 7.802, 18.657], [3.121, 3.769, 22.19], [6.625, 6.488, 22.381], [10.128, 3.769, 22.193], [10.124, 5.018, 23.778], [3.123, 1.24, 22.384], [8.454, 1.328, 18.992], [4.872, 3.722, 24.14], [1.378, 8.968, 24.141], [8.301, 5.12, 20.036], [10.124, 6.488, 22.385], [4.926, 5.087, 19.558], [1.377, 3.722, 24.152], [1.374, 0.911, 24.202], [8.375, 0.915, 24.201], [2.891, 2.82, 18.55], [8.371, 6.166, 24.199], [6.632, 3.767, 22.192], [4.876, 0.913, 24.194], [4.996, 7.895, 20.474], [4.876, 2.354, 22.669], [6.632, 9.017, 22.186], [1.332, 1.295, 18.844], [1.374, 7.603, 22.667], [1.374, 6.165, 24.199], [8.376, 7.605, 22.667], [6.878, 3.841, 16.493], [8.934, 3.811, 16.108], [2.171, 0.888, 14.189], [10.067, 0.132, 18.539], [1.298, 7.812, 20.543], [10.125, 10.265, 23.773], [3.241, 9.311, 20.06], [1.37, 10.353, 20.333], [6.973, 8.247, 18.188], [3.127, 6.489, 22.385], [6.627, 10.268, 23.771], [10.127, 9.018, 22.186], [2.735, 8.614, 13.919], [6.535, 3.896, 20.044], [10.137, 7.784, 18.576], [1.374, 2.356, 22.676], [8.377, 2.358, 22.674], [3.124, 10.265, 23.771], [8.38, 3.723, 24.151], [7.052, 2.883, 18.324], [7.104, 5.612, 17.524], [3.124, 5.017, 23.776], [6.629, 1.239, 22.382], [6.908, 0.065, 18.294], [4.877, 6.165, 24.202], [8.378, 8.972, 24.143], [1.398, 6.687, 18.829], [3.124, 9.017, 22.184], [8.353, 10.396, 20.41], [0.384, 2.195, 12.489], [1.53, 1.588, 16.691], [8.531, 5.072, 12.633], [3.76, 6.217, 14.752], [4.749, 6.628, 17.565], [1.332, 8.857, 16.284], [7.464, 9.612, 16.215], [2.696, 5.326, 14.388], [10.087, 2.615, 18.63], [2.455, -0.067, 12.246], [4.846, 2.444, 13.869], [0.388, 2.135, 14.832], [9.206, 0.781, 15.19], [4.885, 10.416, 20.233], [7.094, 9.471, 17.504], [9.881, 6.321, 15.972], [0.951, 4.078, 16.17], [0.489, 7.789, 14.731], [4.898, 4.317, 16.658], [1.449, 5.126, 20.102], [2.903, 0.024, 18.377], [1.518, 5.886, 14.072], [3.152, 10.197, 16.195]]}, "run_times": ["melt and quench of 2 cells with the learned potential PET-MAD, 64 runs (167 atoms): 2,367 to 5,486 s each on 4 vCPUs (AMD EPYC, Intel Xeon).", "r²SCAN relaxation, 128 runs (167 atoms): 151 to 1,305 s each on 16 vCPUs (AMD EPYC, Intel Xeon).", "HSE06 single point, 4 runs (167 atoms): 779 to 1,494 s each on 16 vCPUs (AMD EPYC, Intel Xeon)."]}